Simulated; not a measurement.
{"formula": "Os", "space_group": "P6_3/mmc", "property": "the elastic constants, and the bulk, shear and Young's moduli", "method": {"name": "small strains, starting from the crystal as relaxed in PBEsol", "program": "our DFT code", "run_in": "PBEsol", "as_run": ["Our DFT code strained the relaxed crystal, in PBEsol."], "in_general": "The cell is strained slightly along each independent direction, its atoms are relaxed, and the elastic constants are read from the stresses, in the ground state's own method and magnetic order. The moduli are Hill's means for a dense polycrystal at 0 K. They say how a perfect crystal gives at first, and nothing of when it yields or breaks. Our DFT code, VASP or ABINIT gives the forces and stresses, and our own scripts fit the constants to them. Outside our DFT code they also relax the atoms, and they correct VASP's stress for its cutoff."}, "notes": ["Our DFT code strained the relaxed crystal, in PBEsol."], "structure": {"cell": {"a": 2.729, "c": 4.309}, "sites": [["Os", "2c", "1/3", "2/3", 0.25]], "relaxed_in": "PBEsol", "starting_structure": "a measured one from the Crystallography Open Database"}, "values": {"bulk_modulus_in_GPa": 435, "shear_modulus_in_GPa": 283, "Young's_modulus_in_GPa": 697}, "notes_on_the_results": {"notes": ["Elastic constants in GPa (atoms relaxed under strains of about 2%, x along a and y in the plane of a and b): C₁₁ = 795, C₁₂ = 243, C₁₃ = 237, C₃₃ = 891, C₄₄ = 276.", "A polycrystal, by Hill's mean: bulk modulus 435 GPa, shear modulus 283 GPa, Young's modulus 697 GPa, Poisson's ratio 0.23."]}, "run_times": {"this_calculation": ["Our DFT code, PBEsol relaxation in a fixed cell for the elastic constants, 2 runs (2 atoms, 17,100 k-points, 1 step): 8 to 9 s each on 4 vCPUs (Intel Xeon).", "Our DFT code, PBEsol relaxation in a fixed cell for the elastic constants, 2 runs (2 atoms, 17,100 k-points, 3 steps): 27 to 44 s each on 16 vCPUs (Intel Xeon).", "Together these used 20 vCPU-minutes."]}}